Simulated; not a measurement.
{"formula": "NiPd8Ag2", "space_group": "C2/m", "property": "orbital make-up of the electronic states", "method": {"name": "r²SCAN, with Löwdin's projections of the states", "program": "our DFT code", "known_error": "In our tests on 61 crystals, our DFT code and VASP agreed within 0.05 eV on a centre and 1 point on a share nine times in ten, but another choice of orbitals often changes a share by 10 to 60% of itself, and typically moves a centre by 0.1 eV, or by 0.3 for an early metal's d and 0.7 for a metal's p."}, "notes": ["Our DFT code projects the states on free atoms' orbitals, made orthogonal by Löwdin's method, and our own script averages over energy, so counts and shares are approximate.", "A shell's centre is the mean energy of the middle 80% of its filled states, over all its element's atoms, and its marks are the means around their 10% and 90% points. Its count includes its share of the bonds, so a formally empty shell has one too.", "Energies are from the Fermi level, and states are counted down to −12 eV. A shell may have gaps between its marks, so its centre is a mean and needn't be a level. Weight in a distant band can pull a mark far out, and the centre too.", "Densities of states are of both spins, and are converged to about 5%, except beside narrow peaks and in dips. Those at the Fermi level are averaged over about 0.1 eV, so beside a steep edge they take in its tail.", "The rest of the states lies in shells that aren't named, such as most elements' outer s, or in no orbital, as between the atoms. Most metals' empty p shells aren't projected on, so their neighbours' counts and shares take in part of that weight.", "The remaining notes are on the crystal's structure and ground state.", "r²SCAN can give a metal moments that are too large, or that the real one lacks, and can choose the wrong order."], "values": {"filled_shells": {"Ni 3d": {"electrons_per_atom": 8.5, "centre_eV": -2.46, "lower_mark_eV": -4.3, "upper_mark_eV": -0.8}, "Pd 4d": {"electrons_per_atom": 9.3, "centre_eV": -2.42, "lower_mark_eV": -4.6, "upper_mark_eV": -0.6}, "Ag 4d": {"electrons_per_atom": 9.8, "centre_eV": -4.29, "lower_mark_eV": -5.4, "upper_mark_eV": -2.1}}, "states_at_the_fermi_level_per_eV_per_atom": 0.83, "mean_states_per_eV_per_atom_in_ranges_from_the_fermi_level": {"−1.5 to 0 eV": 1.7, "−0.3 to 0 eV": 1.15, "0 to 0.3 eV": 0.69, "0 to 1.5 eV": 0.41}, "shares_at_the_fermi_level_percent": {"Pd 4d": 80, "Ni 3d": 7, "Ag 4d": 2, "the rest": 11}, "states_at_the_fermi_level_per_eV_per_atom_of_its_element": {"Ni 3d": 0.62, "Pd 4d": 0.9, "Ag 4d": 0.11}}, "structure": {"cell": {"a": 14.15, "b": 3.916, "c": 6.21, "beta": 105.75}, "sites": [["Ni", "2a", 0, 0, 0], ["Pd", "4i", 0.0867, 0, 0.4394], ["Pd", "4i", 0.1786, 0, 0.9076], ["Pd", "4i", 0.3695, 0, 0.8299], ["Pd", "4i", 0.4557, 0, 0.272], ["Ag", "4i", 0.2735, 0, 0.3631]], "relaxed_in": "r²SCAN", "starting_structure": "a calculated one from the Alexandria database"}, "ground_state": {"method": "r²SCAN", "program": "our DFT code", "energy_above_hull_meV_per_atom": 23, "magnetic_order": "ferromagnetic"}, "notes_on_the_results": {"notes": ["Within 1.5 eV of the Fermi level the density of states, per eV and atom and averaged over about 0.1 eV, is highest (2.00) at −1.05 eV. Within 1.5 eV of the Fermi level it is lowest (0.25) at the upper end of that range."]}, "run_times": {"this_property": ["Our DFT code, r²SCAN single point with density of states (11 atoms, 600 k-points, 3,564-point k-mesh for the density of states, spin-polarised): 4.2 min on 16 vCPUs (AMD EPYC)."]}}